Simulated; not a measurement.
{"conductor": "Nb3Al (A15)", "space_group": "Pm-3n (223)", "shape": "a free-standing wire along [110]", "atoms_in_the_bare_cut's_repeat": "Al3Nb8", "nominal_diameter_nm_at_r²SCAN's_lattice": 0.58, "series": ["The wires of Nb3Al (A15) along [110]"], "about": "The ballistic conductance counts the channels that are open along the current, with the atoms at rest. It's the most that this perfect periodic structure could pass, with ideal contacts, and isn't a resistivity: a real line conducts far less once it's longer than a mean free path, and roughness can scatter its surface's states most.", "method": "Plane-wave PAW DFT in VASP, in r²SCAN, PBEsol, RPBE and PBEsol+SOC, at 450 eV, with the datasets Al and Nb_pv, about 11 Å of vacuum and no dipole correction. The structure is r²SCAN's, and in PBEsol and RPBE it's scaled evenly to that method's own bulk volume, without being relaxed again. PBEsol+SOC adds spin–orbit coupling to PBEsol's converged potential from a run with no spin, without further self-consistency. The self-consistent run, which gives the work function, has a Gaussian smearing of 0.06 eV, and k-points that span 60 Å or more. In its fixed potential we took the bands and their slopes at 36 k-points in r²SCAN, on a mesh that is 4 times as fine near the Fermi level. Our own script then continued each level linearly across its cell of that mesh, found the chemical potential at 300 K, and averaged the number of open channels over the electrons' energies. The bulk's values are calculated likewise, along the same direction. The nominal diameter and cross-section are those of a cylinder that holds the conductor's atoms at the bulk's mean volume for an atom. The excess energy is at 0 K, over as much of the bulk crystal as its atoms make, with the rest as Al metal. That is a lower bound, as the conductor may form a richer compound before it can stand beside that element. 1 fΩ m² is 10⁻¹⁵ Ω m², and one quantum is 77.5 µS.", "structure_found_by": "Of the round cuts of about this diameter through the crystal, we took the one that breaks the fewest bonds for its girth and keeps near the formula, by a count of bonds and not by DFT. It keeps r²SCAN's bulk lattice along its axis, in the shortest repeat. PBEsol relaxed all its atoms, both as cut and from a shaken start with no symmetry. The shaken one ended no lower, to within 5 meV, so r²SCAN then relaxed the other. Longer repeats and other packings weren't searched, so it needn't be the lowest form, and a real wire might reconstruct or break up. r²SCAN's relaxation has 0.1 eV of smearing, and k-points that span 80 Å or more. With those it also tried a start with parallel moments and one with mixed signs. The cell is 0.040 eV lower with moments, so it was relaxed again with them, and the other methods start from those. Each method's final run also started from larger moments, whose state is taken, with no further relaxation, if it's over 3 meV lower. r²SCAN was also searched again with its final run's settings, from parallel and mixed moments, and the lowest settled state is taken if it's over 3 meV lower, in that method alone and with no further relaxation. Another magnetic order may be lower still.", "tests": "Our sums gave free electrons' exact conductance within 1% in one, two and three dimensions, but they can miscount at a node or a small gap, usually upwards, unless the mesh there is very fine. Several metals' bulk conductances are within about 1% of those that a second code, our DFT code, gave by another method, and CoSi's and CuAl2's within 3%. A finer mesh moved most tested bulks' by at most about 1%. In six wires, of Cu, Ru, Mo, NiAl, CoSi and NbAs, a cutoff of 600 eV, 5 Å more vacuum or denser k-points in the self-consistent run moved r²SCAN's conductance by at most 1.3%, its excess energy by 0.2% and its work function by 0.09 eV (2%). Two other settings matter more. ", "lab_check": "The conductance hasn't been checked against measurements. The work functions missed our check, on 24 clean faces of ten elements, in films of 1.5 nm or more, against Derry, Kern and Worth's recommended values (as arXiv:1902.07811 quotes them). On average r²SCAN's were 0.28 eV (5.9%) off, PBEsol's 0.20 eV (4.2%) and RPBE's 0.41 eV (8.7%), mostly too low, where our mark was 5%. Their changes between faces were 38 to 43% off, against a mark of 35%, though about 89% had the right sign.", "doubts": ["Some of these results are doubtful; see the notes after them."], "results": {"r²SCAN": {"ballistic_conductance_along": {"[110]": {"in_quanta_of_2e2_over_h": 0.102, "per_area_of_the_cross_section_per_fOhm_m2": 0.0299, "the_bulk's_per_fOhm_m2": 1.0, "over_the_bulk's": 0.0299, "quanta_with_the_chemical_potential_shifted_by_eV": {"-0.2": 0.693, "-0.1": 0.739, "+0.1": 0.681, "+0.2": 1.49}, "conductivity_over_the_bulk's_if_all_states_had_one_lifetime": 0.0146}}, "gap_eV": 0.14, "density_of_states_at_the_chemical_potential_per_eV_and_atom_of_the_conductor": 0.104, "the_bulk's_density_of_states": 1.75, "work_function_eV": 3.6, "excess_energy_eV_per_atom": 1.727, "excess_energy_per_nominal_surface_J_m2": 2.27, "moments_in_the_atoms'_spheres_muB": {"least": -0.12, "most": 0.51, "sum": 0.62}}, "PBEsol": {"lengths_scaled_by": 0.9917, "ballistic_conductance_along": {"[110]": {"in_quanta_of_2e2_over_h": 1.34, "per_area_of_the_cross_section_per_fOhm_m2": 0.4, "the_bulk's_per_fOhm_m2": 0.994, "over_the_bulk's": 0.403, "quanta_with_the_chemical_potential_shifted_by_eV": {"-0.2": 0.919, "-0.1": 0.553, "+0.1": 1.21, "+0.2": 1.02}, "percent_in_the_up_spin": 52, "conductivity_over_the_bulk's_if_all_states_had_one_lifetime": 0.213}}, "density_of_states_at_the_chemical_potential_per_eV_and_atom_of_the_conductor": 1.04, "the_bulk's_density_of_states": 1.7, "work_function_eV": 3.66, "excess_energy_eV_per_atom": 1.79, "excess_energy_per_nominal_surface_J_m2": 2.39, "moments_in_the_atoms'_spheres_muB": {"least": 0.0, "most": 0.07, "sum": 0.16}}, "RPBE": {"lengths_scaled_by": 1.0073, "ballistic_conductance_along": {"[110]": {"in_quanta_of_2e2_over_h": 0.808, "per_area_of_the_cross_section_per_fOhm_m2": 0.234, "the_bulk's_per_fOhm_m2": 0.989, "over_the_bulk's": 0.237, "quanta_with_the_chemical_potential_shifted_by_eV": {"-0.2": 0.969, "-0.1": 0.665, "+0.1": 1.42, "+0.2": 1.22}, "percent_in_the_up_spin": 61, "conductivity_over_the_bulk's_if_all_states_had_one_lifetime": 0.126}}, "density_of_states_at_the_chemical_potential_per_eV_and_atom_of_the_conductor": 0.733, "the_bulk's_density_of_states": 1.91, "work_function_eV": 3.49, "excess_energy_eV_per_atom": 1.508, "excess_energy_per_nominal_surface_J_m2": 1.96, "moments_in_the_atoms'_spheres_muB": {"least": -0.03, "most": 0.28, "sum": 0.5}}, "PBEsol+SOC": {"lengths_scaled_by": 0.9917, "ballistic_conductance_along": {"[110]": {"in_quanta_of_2e2_over_h": 1.42, "per_area_of_the_cross_section_per_fOhm_m2": 0.425, "the_bulk's_per_fOhm_m2": 0.935, "over_the_bulk's": 0.454, "quanta_with_the_chemical_potential_shifted_by_eV": {"-0.2": 0.926, "-0.1": 0.565, "+0.1": 1.13, "+0.2": 1.05}, "conductivity_over_the_bulk's_if_all_states_had_one_lifetime": 0.243}}, "density_of_states_at_the_chemical_potential_per_eV_and_atom_of_the_conductor": 1.09, "the_bulk's_density_of_states": 1.67}}, "agreement_on_the_conductance_per_area": {"[110]": {"range_across_methods_as_percent_of_their_mean": 145, "it_is": "below the bulk's in every method"}}, "inside_the_wire": {"about": "In r²SCAN.", "a_bond_joins_atoms_of_the_ideal_cut_within_A": 3.49, "percent_of_the_bulk's_bonds_lost": 50, "mean_change_in_a_bond's_length_percent": -4.3, "widest_distance_across_between_nuclei_A": 4.8, "percent_of_atoms_that_lost_a_bond": 100}, "structure_in_r²SCAN": {"repeat_A": [[7.3608, 0.0, 0.0]], "currents'_directions": {"[110]": [1.0, 0.0, 0.0]}, "atoms_A": [["Nb", 2.712, 4.14, 6.294], ["Al", 0.059, 2.875, 6.071], ["Nb", 5.793, 4.68, 7.765], ["Nb", 0.388, 5.587, 6.314], ["Nb", 4.812, 2.278, 6.32], ["Nb", 5.453, 4.437, 5.067], ["Nb", 1.014, 3.637, 8.422], ["Al", 3.703, 3.208, 8.81], ["Al", 4.255, 6.438, 6.369], ["Nb", 2.488, 5.748, 8.286], ["Nb", 6.128, 2.072, 8.399]], "their_moments_muB": [-0.07, 0.01, 0.04, -0.09, 0.02, 0.1, 0.16, -0.01, -0.01, 0.49, -0.04]}, "notes_on_the_results": {"doubts": ["An atom moved by 0.6 Å from the ideal cut, so this has partly rebuilt itself, and may no longer have the named faces or the crystal's packing.", "It has moments in r²SCAN, unlike the bulk in these runs. r²SCAN tends to overestimate a metal's moments, so they may be too large or spurious.", "The methods differ by over half on the largest moment, which is part of their spread.", "PBEsol's state has some spin, which PBEsol+SOC leaves out, so their difference needn't have the size, or even the sign, of spin–orbit coupling's own effect.", "In r²SCAN it has a gap, so only thermal carriers conduct, and their number is very unsure, as these functionals usually underestimate gaps. The work function is then counted from within that gap.", "In PBEsol, RPBE and PBEsol+SOC the conductance changes by over half within 0.1 eV of the chemical potential, so a small error in the levels would move it much."]}, "run_times": ["r²SCAN relaxation of a bulk crystal, in VASP, 4 runs (1 to 8 atoms): 12 to 96 s each on 16 vCPUs (AMD EPYC).", "r²SCAN bands of a bulk crystal, in VASP (8 atoms): 322 s on 32 vCPUs (AMD EPYC).", "PBEsol relaxation of a bulk crystal, in VASP, 4 runs (1 to 8 atoms): 6 to 52 s each on 16 vCPUs (AMD EPYC).", "PBEsol bands of a bulk crystal, in VASP (8 atoms): 122 s on 32 vCPUs (Intel Xeon).", "RPBE relaxation of a bulk crystal, in VASP, 4 runs (1 to 8 atoms): 6 to 53 s each on 16 vCPUs (AMD EPYC).", "RPBE bands of a bulk crystal, in VASP (8 atoms): 113 s on 32 vCPUs (AMD EPYC).", "PBEsol bands with spin–orbit coupling of a bulk crystal, in VASP (8 atoms): 656 s on 32 vCPUs (AMD EPYC).", "PBEsol relaxation of a wire, in VASP, 2 runs (11 atoms): 466 to 470 s each on 32 vCPUs (AMD EPYC).", "r²SCAN relaxation of a wire, in VASP, 2 runs (11 atoms): 568 to 1,013 s each on 32 vCPUs (AMD EPYC).", "r²SCAN single point of a wire, in VASP, 5 runs (11 atoms): 325 to 1,434 s each on 32 vCPUs (AMD EPYC, Intel Xeon).", "r²SCAN bands of a wire, in VASP (11 atoms): 1,501 s on 32 vCPUs (AMD EPYC).", "r²SCAN single point of a bulk crystal, in VASP, 2 runs (1 to 8 atoms): 20 to 308 s each on 16 vCPUs (AMD EPYC).", "PBEsol bands of a wire, in VASP (11 atoms): 569 s on 32 vCPUs (Intel Xeon).", "PBEsol single point of a wire, in VASP (11 atoms): 101 s on 32 vCPUs (Intel Xeon).", "PBEsol single point of a bulk crystal, in VASP, 2 runs (1 to 8 atoms): 5 to 181 s each on 16 vCPUs (AMD EPYC, Intel Xeon).", "RPBE bands of a wire, in VASP (11 atoms): 662 s on 32 vCPUs (Intel Xeon).", "RPBE single point of a wire, in VASP (11 atoms): 104 s on 32 vCPUs (Intel Xeon).", "RPBE single point of a bulk crystal, in VASP, 2 runs (1 to 8 atoms): 37 to 131 s each on 16 vCPUs (AMD EPYC, Intel Xeon).", "PBEsol bands with spin–orbit coupling of a wire, in VASP (11 atoms): 1,150 s on 32 vCPUs (AMD EPYC)."]}